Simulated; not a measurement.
{"formula": "KGaI4", "space_group": "P2_1/c", "property": "dielectric response", "method": {"name": "r²SCAN perturbation theory for the field, and r²SCAN+rVV10 finite displacements for the vibrations, at 0 K", "program": "dft", "known_error": "In our tests against measurements, in r²SCAN, electronic permittivities of main-group and closed-shell compounds were typically 4% too high (65 crystals), and static ones under 20 were 4% off (85, mostly measured at room temperature)."}, "notes": ["The indices and the reflectance, at normal incidence, hold well below the gap and above the vibrations, and the polarisability is by Clausius and Mossotti's relation. A single permittivity is a mean over directions, and the single index and the reflectance follow from the mean electronic permittivity. The principal indices are listed lowest first, and the birefringence is their spread.", "Tensors have x along a and y in the plane of a and b, and a Born tensor is that of the atom at its site's listed position, with a row for each direction of the field. An element's sites are numbered in the structure's order.", "The listed frequencies are harmonic, at Γ and transverse, with each degenerate set given once. Stability away from Γ wasn't calculated.", "The values leave out spin–orbit coupling.", "The remaining notes are on the crystal's structure and ground state.", "The gap of a halide in r²SCAN+rVV10 is typically 25 to 35% too narrow, by our tests.", "With spin–orbit coupling a gap in r²SCAN+rVV10 is usually too narrow, so it needn't be nearer the real one than the gap without."], "caution": "Some of these results are doubtful; see the notes after them.", "values": {"static_permittivity": 5.67, "electronic_permittivity": 3.53, "ionic_permittivity": 2.13, "refractive_index": 1.88, "principal_refractive_indices": [1.858, 1.882, 1.901], "birefringence": 0.043, "reflectance_below_the_gap": 0.093, "electronic_polarisability_Å3_per_formula_unit": 27.4, "static_permittivity_tensor": [[5.15, 0, -0.25], [0, 4.59, 0], [-0.25, 0, 7.26]], "electronic_permittivity_tensor": [[3.47, 0, -0.05], [0, 3.54, 0], [-0.05, 0, 3.59]], "born_charges_e": [{"site": "K", "mean": 1.2, "tensor": [[1.32, -0.04, -0.08], [0, 1.05, -0.07], [0, -0.05, 1.22]]}, {"site": "Ga", "mean": 2.32, "tensor": [[2.28, 0, -0.1], [-0.01, 2.25, -0.02], [-0.05, -0.06, 2.44]]}, {"site": "I1", "mean": -0.89, "tensor": [[-0.93, -0.2, 0.36], [-0.25, -0.63, 0.19], [0.42, 0.13, -1.13]]}, {"site": "I2", "mean": -0.88, "tensor": [[-0.85, -0.06, -0.22], [-0.1, -0.52, -0.04], [-0.33, 0.01, -1.28]]}, {"site": "I3", "mean": -0.87, "tensor": [[-0.8, -0.19, -0.01], [-0.26, -1.15, -0.31], [-0.05, -0.29, -0.67]]}, {"site": "I4", "mean": -0.87, "tensor": [[-1.03, 0.35, 0.05], [0.34, -1.0, -0.17], [0.02, -0.17, -0.59]]}], "infrared_active_frequencies_cm-1": [15, 22, 28, 30, 32, 38, 42, 45, 45, 53, 56, 60, 65, 68, 72, 74, 76, 77, 78, 88, 88, 95, 95, 112, 112, 141, 143, 215, 217, 217, 223, 225, 227], "permittivity_that_each_adds": [0.57, 0.01, 0.06, 0.0, 0.0, 0.01, 0.0, 0.0, 0.01, 0.01, 0.04, 0.0, 0.02, 0.0, 0.02, 0.0, 0.12, 0.0, 0.0, 0.26, 0.05, 0.27, 0.05, 0.08, 0.13, 0.0, 0.0, 0.15, 0.12, 0.0, 0.0, 0.12, 0.0], "other_optical_frequencies_cm-1": [19, 19, 26, 29, 31, 35, 38, 41, 41, 41, 44, 49, 58, 60, 61, 61, 72, 76, 76, 78, 78, 82, 86, 93, 93, 94, 110, 111, 142, 142, 217, 217, 223, 224, 225, 230], "highest_polar_longitudinal_frequency_cm-1": 237}, "structure": {"cell": {"a": 8.053, "b": 7.803, "c": 16.067, "beta": 96.56}, "sites": [["K", "4e", 0.2403, -0.0055, 0.1419], ["Ga", "4e", 0.2578, 0.6393, 0.3613], ["I", "4e", 0.0798, 0.7335, 0.9689], ["I", "4e", 0.0758, 0.6026, 0.2202], ["I", "4e", 0.3626, 0.1567, 0.912], ["I", "4e", 0.4933, 0.6484, 0.8398]], "relaxed_in": "r²SCAN+rVV10", "starting_structure": "a measured one from the Crystallography Open Database"}, "ground_state": {"method": "r²SCAN+rVV10", "program": "dft", "energy_above_hull_meV_per_atom": 0, "magnetic_order": "none"}, "notes_on_the_results": {"notes": ["Of the 2.13 that the ions add to the mean permittivity, 0.57 comes from the vibration at 15 cm⁻¹ (kinetic energy 87% I), 0.27 from that at 95 cm⁻¹ (77% K and 22% I) and 0.26 from that at 88 cm⁻¹ (52% I and 45% K). The polar vibrations' mean frequency, weighted by what each adds and taken over inverse squares, is 28 cm⁻¹.", "The lowest optical vibration's kinetic energy is 87% I, and the highest one's 71% Ga and 28% I.", "The lowest frequency is too near zero to tell whether the crystal would distort, since for such a vibration a real one under 20 cm⁻¹ can't be told from an imaginary one.", "The structure's symmetry forbids piezoelectricity.", "The remaining notes are on the crystal's structure and ground state.", "The ground state's band edges weren't searched for again with spin–orbit coupling, so its gap with that may be too wide."]}, "run_times": {"this_property": ["r²SCAN+rVV10 finite-difference Γ-point phonons with their ground state (24 atoms, 18 k-points): 16 min on 16 vCPUs (Intel Xeon).", "r²SCAN DFPT permittivity and Born charges with their ground state (24 atoms, 18 k-points, further k-points of its own for the field's response): 2.2 min on 16 vCPUs (Intel Xeon).", "Together these used 4.9 vCPU-hours."]}}